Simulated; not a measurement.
{"formula": "NbRu2Zn", "space_group": "Fm-3m", "property": "plasma frequency and Fermi velocity", "method": {"name": "r²SCAN", "program": "The DFT code and BoltzTraP2 26.3.1", "known_error": "In our tests on 28 metals, its plasma frequencies missed the measured ones by 13% in the median and were mostly too high, most of all in the magnets Fe and FeSn, at 1.7 and 2.6 times the measured."}, "notes": ["BoltzTraP2 interpolated the bands from 120 irreducible k-points. The sums over the Fermi surface are at 300 K, without spin–orbit coupling. The plasma frequency is Drude's, unscreened. All electrons are taken to have one mean free path λ, which isn't calculated. Correlations that make electrons heavier are left out."], "caution": "The crystal's structure or ground state is in some doubt; see the notes after the results.", "values": {"plasma_frequency_eV": 4.94, "rms_fermi_velocity_1e5_m_per_s": 4.02, "resistivity_times_mean_free_path_1e-16_ohm_m2": 8.83}, "structure": {"cell": {"a": 6.145}, "sites": [["Nb", "4a", 0, 0, 0], ["Ru", "8c", 0.25, 0.25, 0.25], ["Zn", "4b", 0.5, 0.5, 0.5]], "relaxed_in": "r²SCAN", "starting_structure": "a calculated one from the Open Quantum Materials Database"}, "ground_state": {"method": "r²SCAN", "program": "dft", "energy_above_hull_meV_per_atom": 0, "magnetic_order": "none"}, "notes_on_the_results": {"notes": ["On their own k-mesh, these sums have 0.84 states per eV and atom at the Fermi level.", "The remaining notes are on the crystal's structure and ground state.", "Learned potentials relaxed some other structures of this formula and put them higher, and DFT didn't calculate them, so one may still be lower."]}, "run_times": {"this_property": ["r²SCAN single point with band energies, 3 runs (4 atoms, 9×9×9 k-mesh): from 6 s (bands at 56 k-points) to 14 s (bands at 320 k-points) on 4 vCPUs (AMD EPYC), summing to 26 s.", "BoltzTraP2, band interpolation and Boltzmann transport, 2 runs (4 atoms, 3 bands): 7 s (56 irreducible k-points) and 7 s (120 irreducible k-points) on 4 vCPUs (AMD EPYC).", "Together these used 2.7 vCPU-minutes."]}}